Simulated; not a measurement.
{"formula": "C9H6BrNO", "space_group": "P2_1/c", "property": "effective masses", "method": {"name": "r²SCAN+rVV10 without spin–orbit coupling or phonons, as the bare bands' conductivity masses, averaged over each edge's carriers at 300 K", "program": "The DFT code and BoltzTraP2 26.3.1"}, "notes": ["A carrier's mass is the harmonic mean over directions.", "The distance to the next band is the least at one k-point, among the states within 0.1 eV of the edge.", "Values are capped at 50 mₑ. A heavier mass is only rough, and the interpolation's noise can make it far too light.", "Coordinates of k are in the reciprocal axes of the conventional cell.", "The remaining notes are on the crystal's structure and ground state.", "In a crystal of molecules, the gap in r²SCAN+rVV10 was typically 35 to 45% narrower than by G₀W₀ in our tests."], "structure": {"cell": {"a": 10.287, "b": 13.04, "c": 5.845, "beta": 95.95}, "sites": [["C", "4e", 0.0372, 0.1196, 0.4104], ["C", "4e", 0.0732, 0.1505, 0.6374], ["C", "4e", 0.099, 0.6229, 0.1817], ["C", "4e", 0.134, 0.0875, 0.2753], ["C", "4e", 0.2036, 0.1519, 0.7253], ["C", "4e", 0.2124, 0.641, 0.0855], ["C", "4e", 0.2647, 0.0882, 0.362], ["C", "4e", 0.2982, 0.1213, 0.5862], ["C", "4e", 0.3101, 0.6332, 0.2723], ["H", "4e", -0.0007, 0.1742, 0.7457], ["H", "4e", 0.107, 0.0605, 0.102], ["H", "4e", 0.2316, 0.1778, 0.8994], ["H", "4e", 0.2251, 0.6549, 0.9073], ["H", "4e", 0.3386, 0.0615, 0.2568], ["H", "4e", 0.4145, 0.6418, 0.2722], ["O", "4e", 0.1269, 0.6066, 0.4102], ["N", "4e", 0.2623, 0.6127, 0.4666], ["Br", "4e", 0.4758, 0.1234, 0.7111]], "relaxed_in": "r²SCAN+rVV10", "starting_structure": "a measured one from the Crystallography Open Database"}, "values": {"electron_mass_mₑ": 5.0, "electron_masses_by_direction_mₑ": {"along [101]": 1.9, "at 24° from c": 21, "along b": 27}, "electron_density_of_states_mass_mₑ": 11, "effective_density_of_conduction_states_at_300_K_per_cm3": 9.2e+20, "conduction_bottom_at": "near k = (0.19, 0, 0.23)", "distance_to_the_next_conduction_band_eV": 0.0, "hole_mass_mₑ": 13, "hole_masses_by_direction_mₑ": {"at 2° from [101]": 4.6, "along b": "over 50", "at 23° from c": "over 50"}, "hole_density_of_states_mass_mₑ": 17, "effective_density_of_valence_states_at_300_K_per_cm3": 1.7e+21, "valence_top_at": "zone-boundary point k = (0.5, 0, 0)", "distance_to_the_next_valence_band_eV": 0.0}, "ground_state": {"method": "r²SCAN+rVV10", "program": "dft", "energy_above_hull_meV_per_atom": 389, "magnetic_order": "none"}, "notes_on_the_results": {"notes": ["The conduction band comes within 0.02 eV of its bottom at the zone-boundary point k = (0.5, 0, 0) too.", "Holes, whose edge lies at the zone-boundary point k = (0.5, 0, 0): 4.58 mₑ at 2° from [101], 140 along b and 210 at 23° from c, with a harmonic mean of 13.0. Their density-of-states mass, with all bands and valleys, is 16.7 mₑ. At the edge's own wavevector, the next band lies 0.01 eV lower. Among the states within 0.1 eV of the edge, that vertical distance falls to zero.", "The remaining notes are on the crystal's structure and ground state.", "Its volume ends 10% smaller and its cell's b ends 7% shorter than in the measured structure from which it began. The calculation leaves out thermal and zero-point expansion."], "on_the_method": {"known_error": "We have no test on crystals of molecules or on bands as narrow as its electrons' and holes', whose masses depend strongly on the functional, and whose real carriers often hop as small polarons."}}, "run_times": {"this_property": ["r²SCAN+rVV10 single point with band energies, 6 runs (72 atoms, 16 k-points): from 6 s (bands at 2 k-points) to 1.7 min (bands at 259 k-points) on 16 vCPUs, summing to 5.4 min.", "BoltzTraP2, band interpolation and Boltzmann transport (72 atoms, 9 bands, 443 irreducible k-points): 3 s on 4 vCPUs (AMD EPYC).", "Together these used 86 vCPU-minutes."]}}